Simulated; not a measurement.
{"formula": "Eu2YbNbO6", "space_group": "P2_1/c", "property": "magnetic ground state among collinear orders", "method": {"name": "r²SCAN", "program": "dft", "known_error": "On compounds of Ce, Yb and the actinides in our tests, it told rightly whether a magnet has a net moment or is an antiferromagnet in 29 of 41, and gave moments to 30 of 43 that have no magnetic order. Its competing phases and elements may have used any of our builds. Put on one zero, their energies agreed within 0.13 meV per atom in nine of ten, but about one magnetic run in fifty ended in another state."}, "notes": ["The moments are spins alone, and a site's is that within a sphere whose radius is about 0.4 of its atom's shortest bond.", "The values with spin–orbit coupling rest on a further run, with no atom moved and the spins started along c. All the others leave it out.", "r²SCAN can make the volume of a compound of divalent Eu 5% too small. r²SCAN binds trivalent Yb too weakly, by about 0.6 eV for each Yb atom beyond its usual error, and divalent YbCl₂ by 0.4, in our tests against measurement. It also puts Yb's filled 4f levels too high, which narrows the gap of a compound of divalent Yb or closes it.", "r²SCAN puts europium's filled 4f states too high, so the real gap may be much wider than r²SCAN's."], "caution": "Some of these results are doubtful; see the notes after them.", "structure": {"cell": {"a": 5.708, "b": 5.885, "c": 9.944, "beta": 124.91}, "sites": [["Eu", "4e", 0.2629, 0.0522, 0.7482], ["Yb", "2a", 0, 0, 0], ["Nb", "2d", 0.5, 0, 0.5], ["O", "4e", 0.1648, 0.0351, 0.2659], ["O", "4e", 0.2692, 0.6899, 0.0507], ["O", "4e", 0.3717, 0.2199, 0.0572]], "relaxed_in": "r²SCAN", "starting_structure": "a guess, made by putting other elements into another crystal's structure, and relaxing or resizing it with learned potentials"}, "values": {"magnetic_order": "ferrimagnetic", "kind_of_order_is_decided_in_this_method": false, "net_moment_μB_per_formula_unit": 13.0, "magnetisation_T": 1.11, "site_moments_μB": {"Eu": 6.53, "Yb": -0.56, "Nb": 0.05}, "with_spin_orbit": {"sizes_of_spin_moments_μB": {"Eu": 6.5, "Yb": 0.46}, "net_spin_moment_μB_per_formula_unit": 13.06}, "without_it_on_the_same_k_points": {"sizes_of_spin_moments_μB": {"Eu": 6.53, "Yb": 0.56}, "net_spin_moment_μB_per_formula_unit": 13.0}, "list_of_orders": [{"order": "the ground state's order (spins opposed in all of the Eu–Yb pairs at 3.34 Å, all at 3.47 Å, all at 3.59 Å and none of the Eu–Eu pairs at 5.51 Å)", "energy_meV_per_magnetic_atom": -19.3}, {"order": "spins opposed in all of the Eu–Yb pairs at 3.34 Å, none at 3.47 Å, all at 3.59 Å and half of the Eu–Eu pairs at 5.51 Å", "energy_meV_per_magnetic_atom": -18.3}, {"order": "spins opposed in all of the Eu–Yb pairs at 3.34 Å, half at 3.47 Å, half at 3.59 Å and half of the Eu–Eu pairs at 5.51 Å", "energy_meV_per_magnetic_atom": -16.7}, {"order": "spins opposed in all of the Eu–Yb pairs at 3.34 Å, none at 3.47 Å, none at 3.59 Å and all of the Eu–Eu pairs at 5.51 Å", "energy_meV_per_magnetic_atom": -15.1}, {"order": "parallel spins", "energy_meV_per_magnetic_atom": 0}]}, "ground_state": {"method": "r²SCAN", "program": "dft", "energy_above_hull_meV_per_atom": 0}, "notes_on_the_results": {"notes": ["By their coarse meshes of k-points, the list's energies can be several meV off.", "The magnetic order is undecided, since the lowest states are too close to rank with confidence. One of them has opposed spins and no net moment, and the values are for another. Spins are opposed in all of the Eu–Yb pairs at 3.32 Å and in all at 3.47 Å. The pairs that O bridges at over 140° are Eu–O–Eu at 5.49 Å (156 to 158°), all parallel.", "This is the lowest state found from 21 collinear starts. The list's distances and energies, per Eu or Yb atom, are from rougher runs with fewer k-points, on the structure relaxed from parallel spins. With the two compared states relaxed and with the full k-points, this state lies 20 meV per Eu or Yb atom below parallel spins. The list leaves out further states, from −16.1 up."]}}